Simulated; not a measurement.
{"formula": "ZrN", "space_group": "Fm-3m", "property": "the elastic constants, and the bulk, shear and Young's moduli", "method": {"name": "small strains, starting from the crystal as relaxed in rev-vdW-DF2", "program": "VASP 6.6.1", "run_in": "rev-vdW-DF2", "as_run": ["VASP strained the relaxed crystal, in rev-vdW-DF2."], "in_general": "The cell is strained slightly along each independent direction, its atoms are relaxed, and the elastic constants are read from the stresses, in the ground state's own method and magnetic order. The moduli are Hill's means for a dense polycrystal at 0 K. They say how a perfect crystal gives at first, and nothing of when it yields or breaks. Our DFT code, VASP or ABINIT gives the forces and stresses, and our own scripts fit the constants to them. Outside our DFT code they also relax the atoms, and they correct VASP's stress for its cutoff."}, "notes": ["VASP strained the relaxed crystal, in rev-vdW-DF2."], "structure": {"cell": {"a": 4.578}, "sites": [["Zr", "4a", 0, 0, 0], ["N", "4b", 0.5, 0.5, 0.5]], "relaxed_in": "rev-vdW-DF2", "starting_structure": "a measured one from the Crystallography Open Database"}, "values": {"bulk_modulus_in_GPa": 260, "shear_modulus_in_GPa": 153, "Young's_modulus_in_GPa": 385}, "notes_on_the_results": {"notes": ["Elastic constants in GPa (atoms relaxed under strains of about 2%): C₁₁ = 561, C₁₂ = 109, C₄₄ = 118.", "A polycrystal, by Hill's mean: bulk modulus 260 GPa, shear modulus 153 GPa, Young's modulus 385 GPa, Poisson's ratio 0.25."]}, "run_times": {"this_calculation": ["The learned potential PET-OMat, finite-difference Hessian to precondition DFT's relaxation, 2 runs (2 atoms): 1 s each on 4 vCPUs (Intel Xeon).", "VASP, rev-vdW-DF2 relaxation in a fixed cell for the elastic constants, 2 runs (2 atoms, 25×25×25 k-mesh, 1 step): 81 to 99 s each on 16 vCPUs (AMD EPYC).", "Together these used 48 vCPU-minutes."]}}